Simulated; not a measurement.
{"formula": "CaSc2Zn6", "space_group": "P6/mmm", "property": "electric field gradients and quadrupole couplings", "method": {"name": "r²SCAN", "program": "dft", "known_error": "In our tests on 74 crystals, 83 quadrupole couplings of various elements lay typically 10% from the measured ones, and within 25% four times in five, though small ones can be far off."}, "notes": ["The gradients are for atoms at rest. Vzz is the tensor's principal value of largest size. A coupling is the size of eQVzz/h, for the isotope's tabulated quadrupole moment Q (Stone, IAEA, INDC(NDS)-0833, 2021)."], "caution": "Some of these results are doubtful; see the notes after them.", "structure": {"cell": {"a": 7.588, "c": 3.276}, "sites": [["Ca", "1a", 0, 0, 0], ["Sc", "2c", "1/3", "2/3", 0], ["Zn", "6k", 0.3385, 0, 0.5]], "relaxed_in": "r²SCAN", "starting_structure": "a calculated one from the Alexandria database"}, "values": {"sites": {"Ca": {"Vzz_1e21_V_per_m2": 0.03}, "Sc": {"Vzz_1e21_V_per_m2": -1.46, "asymmetry": 0.0, "Vzz_axis": "along c (towards a neighbouring Sc)", "isotope": "45Sc", "quadrupole_coupling_size_MHz": 7.76, "highest_NQR_line_MHz": 1.66}, "Zn": {"Vzz_1e21_V_per_m2": 7.89, "asymmetry": 0.11, "isotope": "67Zn", "quadrupole_coupling_size_MHz": 23.3, "highest_NQR_line_MHz": 6.96}}}, "ground_state": {"method": "r²SCAN", "program": "dft", "energy_above_hull_meV_per_atom": 40, "magnetic_order": "none"}, "notes_on_the_results": {"notes": ["At Ca and Zn, a coarser mesh of k-points may change the gradient by up to a quarter, or by 0.04 × 10²¹ V/m² where it is small.", "At Ca the asymmetry comes out as 0.00, and 43Ca's coupling and highest NQR line as 0.034 and 0.007 MHz. Only Vzz is given as a value, and it shows only that the gradient is near zero, since in a metal so small a one may be mostly the k-mesh's noise."]}, "run_times": {"this_property": ["r²SCAN single point with electric field gradients (9 atoms, 3,025 k-points): 10 s on 16 vCPUs (AMD EPYC).", "r²SCAN single point with electric field gradients (9 atoms, 1,539 k-points): 19 s on 4 vCPUs (AMD EPYC).", "Together these used 3.9 vCPU-minutes."]}}